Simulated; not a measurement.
{"formula": "Cu3Au4Ga", "space_group": "Pmma", "property": "optical response and colour of a metal", "method": {"name": "r²SCAN", "program": "dft", "known_error": "In our tests on 21 metals, its reflectance near 633 nm missed the measured one by 4 percentage points in the median, but by 19 to 28 in copper, TiN and AuAl₂, and in an earlier test by 38 in VN."}, "notes": ["The spectrum is that of independent particles, without local fields or spin–orbit coupling. The free electrons' damping isn't calculated, but taken as 0.1 eV. The transitions between bands are smeared by 0.1 eV, and their lifetimes, which would smooth peaks and dips, are left out.", "A reflectance is a flat surface's at normal incidence, and the colour is that of its mirror reflection in daylight. They and ε are means over polarisations. The film is free-standing and has that mean ε, and the sunlight is AM1.5G. The sphere is far smaller than the wavelength, and a value for a range is a mean over photon energy.", "r²SCAN puts the filled d bands of Cu and Au too high, so any transitions from them begin too low, in a true metal by some tenths of an eV.", "The lowest plasmon is taken as the first energy at which ε₁ rises through zero with an ε₂ under 2, or under 5 if that zero is sharp."], "values": {"unscreened_plasma_energy_of_free_electrons_eV": 7.33, "least_unscreened_plasma_energy_over_polarisations_eV": 7.0, "polarisation_of_plasmon_and_onset": "none, as they are those of the mean ε", "lowest_plasmon_eV": null, "interband_onset_eV": null, "reflectance_percent": {"450 nm": 52, "550 nm": 63, "633 nm": 77, "650 nm": 80}, "permittivity_at_633_nm": {"ε1": -11, "ε2": 6.5}, "interband_ε2": {"0.5 eV": 97, "0.75 eV": 45, "1 eV": 26, "1.25 eV": 12, "1.5 eV": 6.9, "2 eV": 6.2, "3 eV": 8.5, "5 eV": 5.3}, "plasmonic_quality_−ε1/ε2_at_633_nm": 1.8, "colour_CIELAB": {"L*": 84, "a*": 4, "b*": 11, "C*": 12}, "sunlight_absorbed_by_an_opaque_piece_percent": 22, "daylight_through_a_10_nm_film_percent": 41, "width_of_hyperbolic_range_eV": 0.0, "absorption_of_a_small_sphere_in_water_um2_per_um3": {"400 to 700 nm": 26, "700 to 1350 nm": 1.5}, "mean_interband_ε2_from_800_to_2500_nm": 31}, "structure": {"cell": {"a": 8.94, "b": 5.895, "c": 4.538}, "sites": [["Cu", "2a", 0, 0, 0], ["Cu", "2e", 0.25, 0, 0.4076], ["Cu", "2f", 0.25, 0.5, 0.4087], ["Au", "4h", 0, 0.2473, 0.5], ["Au", "4k", 0.25, 0.2473, 0.916], ["Ga", "2b", 0, 0.5, 0]], "relaxed_in": "r²SCAN", "starting_structure": "a calculated one from the Alexandria database"}, "ground_state": {"method": "r²SCAN", "program": "dft", "energy_above_hull_meV_per_atom": 20, "magnetic_order": "none"}, "notes_on_the_results": {"notes": ["The free electrons' plasma energy is 7.33 eV (7.7 along a, 7.0 along b and 7.3 along c). The mean ε₁ first rises through zero at 8.00 eV, but with an ε₂ of 3.4 that is too damped to count as a plasmon. With such a loss a zero counts only if its width is under a fifth of its energy, and this one's width is more than that energy. The mean ε has no plasmon up to 22 eV.", "Up to 8 eV, the mean ε₂ of the transitions between bands has a local peak of 8.6 at 2.4 eV. It is already over 1 at 0.3 eV, the lowest energy that is looked at, so no onset is given.", "At 633 nm, by axis, ε is −12 + 5.8i along a, −14 + 4.9i along b and −8.9 + 8.9i along c. Depending on the polarisation, it reflects 79% along a, 85% along b and 67% along c, a contrast of 18 points.", "The absorption of a small sphere of it in water has no strong, clear peak between 0.5 and 5 eV, but rises to 80 μm² per μm³ by 5 eV. The sphere's plasmon needs ε₁ near −3.5 and a small ε₂.", "From 7.61 eV to 8 eV, the highest that is looked at, ε₁ is negative for one polarisation and positive for another. But to count as hyperbolic it has to be larger in size than ε₂ in both, and no such range is 0.05 eV wide. Within that stretch it comes nearest at 7.98 eV, where ε is −0.06 + 3.4i along a, 0.06 + 3.6i along b and −0.02 + 3.4i along c."]}, "run_times": {"this_property": ["r²SCAN single point with independent-particle optics (16 atoms, 240 k-points, 120-point k-mesh for the optics, 222 bands, k·p interpolation between the k-points): 5.7 min on 4 vCPUs (Intel Xeon)."]}}